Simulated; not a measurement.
{"formula": "TlMn2Br6", "space_group": "P-31m", "property": "orbital make-up of the electronic states", "method": {"name": "r²SCAN+U+rVV10 (U = 1.7 eV on Mn), with Löwdin's projections of the states", "program": "our DFT code", "known_error": "In our tests on eleven compounds of Cr to Ni, VASP's U, which acts on other orbitals than our DFT code's, gave the d states 1 to 9 points more of the valence edge, in one made the lowest empty state another band's, and moved the d states' centre up by up to 0.4 eV and the anion's p down by up to 0.6 in the five where those were compared, while another choice of orbitals often changes a share by 10 to 60% of itself."}, "notes": ["Our DFT code projects the states on free atoms' orbitals, made orthogonal by Löwdin's method, and our own script averages over energy, so counts and shares are approximate.", "A shell's centre is the mean energy of the middle 80% of its filled states, over all its element's atoms, and its marks are the means around their 10% and 90% points. Its count includes its share of the bonds, so a formally empty shell has one too.", "Energies are from the valence-band top, and states are counted down to −12 eV, or −17 for Tl 6s, Tl 6p and Br 4p. A shell may have gaps between its marks, so its centre is a mean and needn't be a level. Weight in a distant band can pull a mark far out, and the centre too.", "The U lowers the filled states of the shell that it acts on and raises the empty ones, so these figures depend on its size.", "The shares of the highest filled and the lowest empty state are means over any states that are degenerate with them. Those within 0.3 eV can differ, since a flatter band nearby can outweigh that state.", "The rest of the states lies in shells that aren't named, such as most elements' outer s, or in no orbital, as between the atoms. Most metals' empty p shells aren't projected on, so their neighbours' counts and shares take in part of that weight.", "These states are calculated without spin–orbit coupling, which would split Br 4p and Tl 6p.", "The remaining notes are on the crystal's structure and ground state.", "In our tests on five chlorides and bromides, the gap in r²SCAN with a U was up to 1.5 eV too narrow.", "r²SCAN+U+rVV10 can choose the wrong magnetic order, or give one to a crystal that really has none."], "caution": "The crystal's structure or ground state is in some doubt; see the notes after the results.", "values": {"filled_shells": {"Tl 6s": {"electrons_per_atom": 1.6, "centre_eV": -4.44, "lower_mark_eV": -7.3, "upper_mark_eV": -0.5}, "Tl 6p": {"electrons_per_atom": 1.1, "centre_eV": null, "lower_mark_eV": null, "upper_mark_eV": -1.6}, "Mn 3d": {"electrons_per_atom": 5.2, "centre_eV": -3.54, "lower_mark_eV": -4.4, "upper_mark_eV": -1.4}, "Br 4p": {"electrons_per_atom": 5.5, "centre_eV": -2.29, "lower_mark_eV": -4.2, "upper_mark_eV": -0.8}}, "shares_within_0.3_eV_of_the_valence_band_top_percent": {"Br 4p": 70, "Mn 3d": 15, "Tl 6s": 12, "the rest": 2}, "shares_within_0.3_eV_of_the_conduction_band_bottom_percent": {"Br 4p": 56, "Tl 6s": 33, "Mn 3d": 6, "Tl 6p": 1, "the rest": 4}, "shares_of_the_highest_filled_state_percent": {"Br 4p": 66, "Tl 6s": 21, "Mn 3d": 11, "Tl 6p": 1, "the rest": 2}, "shares_of_the_lowest_empty_state_percent": {"Br 4p": 54, "Tl 6s": 35, "Tl 6p": 1, "the rest": 10}}, "structure": {"cell": {"a": 6.855, "c": 13.157}, "sites": [["Tl", "1a", 0, 0, 0], ["Tl", "1b", 0, 0, 0.5], ["Mn", "4h", "1/3", "2/3", 0.2588], ["Br", "6k", 0.3452, 0, 0.3807], ["Br", "6k", 0.3681, 0, 0.8493]], "relaxed_in": "r²SCAN+U+rVV10 (U = 1.7 eV on Mn)", "starting_structure": "a calculated one from the Alexandria database"}, "ground_state": {"method": "r²SCAN+U+rVV10", "program": "our DFT code", "energy_above_hull_meV_per_atom": 55, "magnetic_order": "antiferromagnetic"}, "notes_on_the_results": {"notes": ["Part of Tl 6p lies far down, among the s bands, which pull its lower mark down to −14.9 eV, and can pull its centre too, which comes out at −6.21 eV, so neither is given as a value.", "The remaining notes are on the crystal's structure and ground state.", "The crystal's relaxation began in space group P-31m with 9 atoms in the primitive cell, and didn't keep that symmetry.", "Against the structure on which the magnetic orders were first compared, the lowest one's relaxation strains the crystal by up to 1.6% and shifts atoms by up to 0.24 Å.", "The electrons with a U may settle in several states, and this is the lowest that a search found in this cell.", "The ground state's band edges weren't searched for again with spin–orbit coupling, so its gap with that may be too wide."]}, "run_times": {"this_property": ["Our DFT code, r²SCAN+U+rVV10 single point with density of states (36 atoms, 75 k-points, 300-point k-mesh for the density of states, spin-polarised): 4.1 min on 16 vCPUs (Intel Xeon)."]}}